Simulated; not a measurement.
{"formula": "Rb2AgYbCl6", "space_group": "Fm-3m", "property": "relaxed structure and formation energy", "method": {"name": "r²SCAN+rVV10", "program": "dft", "known_error": "On compounds with a large volume per atom in our tests, it missed measured formation enthalpies by 0.06 eV per atom and volumes by 1.7% on average. Its competing phases and elements may have used any of our builds. Put on one zero, their energies agreed within 0.13 meV per atom in nine of ten, but about one magnetic run in fifty ended in another state."}, "notes": ["A learned potential took the relaxation's first steps, and DFT finished it. No distortion of lower symmetry was looked for, except any that an order of spins or orbitals brings, so the crystal may be unstable against one.", "The values with spin–orbit coupling rest on a further run, with no atom moved and the spins started along c. All the others leave it out.", "The hull is built from a list of measured and predicted phases of these elements, in the same method. Most of those were relaxed by a learned potential and then loosely by DFT, which in a few left the potential's cell as it was.", "In our tests the cohesive energies of 22 transition metals missed by 0.4 eV per atom on average, and a compound carries its elements' errors in proportion.", "The formation energy is relative to bcc Rb, fcc Ag, fcc Yb and Cl₂ molecules.", "Our list of phases has no other structure of this formula, so none was compared.", "r²SCAN binds trivalent Yb too weakly, by about 0.6 eV for each Yb atom beyond its usual error, and divalent YbCl₂ by 0.4, in our tests against measurement. It also puts Yb's filled 4f levels too high, which narrows the gap of a compound of divalent Yb or closes it.", "Its gap is called direct or indirect in the zone of the magnetic cell, which is twice as large as the crystal's primitive cell and folds its bands.", "Beside the open 4f shell of trivalent Ce, Eu or Yb, the gap in r²SCAN+rVV10 usually opens at the 4f levels, and was 4 to 8 times too narrow in our tests on five oxides.", "r²SCAN+rVV10 can choose the wrong magnetic order, or give one to a crystal that really has none."], "caution": "Some of these results are doubtful; see the notes after them.", "structure": {"cell": {"a": 10.454}, "sites": [["Rb", "8c", 0.25, 0.25, 0.25], ["Ag", "4a", 0, 0, 0], ["Yb", "4b", 0.5, 0.5, 0.5], ["Cl", "24e", 0.2532, 0, 0]], "relaxed_in": "r²SCAN+rVV10", "before_relaxation": {"source": "a guess, made by putting other elements into another crystal's structure, and relaxing or resizing it with learned potentials", "space_group": "Fm-3m", "cell": {"a": 10.517}, "sites": [["Rb", "8c", 0.25, 0.25, 0.25], ["Ag", "4a", 0, 0, 0], ["Yb", "4b", 0.5, 0.5, 0.5], ["Cl", "24e", 0.2534, 0, 0]]}}, "values": {"formation_energy_eV_per_atom": -2.071, "energy_above_hull_meV_per_atom": 0, "cohesive_energy_eV_per_atom": 3.57, "band_gap_eV": 0.14, "gap_is_direct": false, "least_direct_gap_eV": 0.15, "density_g_per_cm3": 3.86, "volume_Å3_per_atom": 28.56, "magnetic_order": "antiferromagnetic", "kind_of_order_is_decided_in_this_method": true, "net_moment_μB_per_formula_unit": 0.0, "formation_energy_with_spin_orbit_eV_per_atom": -2.08, "band_gap_with_spin_orbit_eV": 0.14, "dimensions_of_bonding": 3, "is_polar": false, "nearest_neighbours_Å": {"Yb–Cl": 2.58, "Ag–Cl": 2.65, "Rb–Cl": 3.7}, "neighbours": {"Rb": "12 Cl at 3.70 Å [RbCl₁₂ cuboctahedron]", "Ag": "6 Cl at 2.65 Å [AgCl₆ octahedron]", "Yb": "6 Cl at 2.58 Å [YbCl₆ octahedron]", "Cl": "1 Yb at 2.58 Å, 1 Ag at 2.65 Å and 4 Rb at 3.70 Å"}, "lowest_mixture_of_other_formulas": [{"formula": "Rb3YbCl6", "space_group": "C2/c", "share_of_atoms": 0.6, "formation_energy_eV_per_atom": -2.414, "structure_is_by_analogy": true}, {"formula": "AgCl", "space_group": "Fm-3m", "share_of_atoms": 0.2, "formation_energy_eV_per_atom": -0.673, "structure_is_from": "the Materials Project"}, {"formula": "RbYb2Cl7", "space_group": "Pnma", "share_of_atoms": 0.2, "formation_energy_eV_per_atom": -2.434, "structure_is_by_analogy": true}], "energy_above_that_mixture_meV_per_atom": -2}, "notes_on_the_results": {"notes": ["Through its 6 Cl, Ag shares corners with 6 Yb. Through its 6 Cl, Yb shares corners with 6 Ag. That count leaves out Rb.", "The relaxed crystal is itself among the listed phases, one built by analogy with a form of Rb₂AgTmCl₆.", "The starting structure's symmetry leaves electrons in a partly filled degenerate level, so strains that split it were tried too, and led to this state.", "Spin–orbit coupling, which the search of orders leaves out, splits an f shell's levels by itself, so the real crystal may gain nothing by distorting.", "A distortion to a lower symmetry strains the crystal by up to 0.5% and shifts atoms by up to 0.02 Å, which is averaged out in the structure that is given.", "Spin–orbit coupling changes the gap by at most a third, and on average narrows the direct gaps by under a third of the least one, so the bands are taken not to be inverted by it."]}, "run_times": {"relaxation_and_ground_state": ["The learned potential PET-MAD, first guess at the structure, which DFT may not use (10 atoms): 8 s on 4 vCPUs (AMD EPYC).", "r²SCAN+rVV10 single point, 6 runs (spin-polarised): from 14 s to 66 s (both of those: 10 atoms, 4×4×4 k-mesh, light settings) on 4 vCPUs, summing to 3.0 min.", "r²SCAN+rVV10 single point (20 atoms, 32 k-points, spin-polarised, light settings): 22 s on 16 vCPUs (Intel Xeon).", "r²SCAN+rVV10 relaxation, 4 runs (spin-polarised): from 30 s (10 atoms, 7×7×7 k-mesh, 2 steps) to 1.9 min (20 atoms, 64 k-points, 6 steps) on 16 vCPUs, summing to 4.3 min.", "r²SCAN+rVV10 single point, 3 runs (10 atoms, 4×4×4 k-mesh, light settings): from 12 s to 22 s (spin-polarised) on 4 vCPUs (Intel Xeon), summing to 54 s.", "r²SCAN+rVV10 single point, 4 runs (20 atoms, spin-polarised): from 9 s (64 k-points) to 18 s (32 k-points, light settings) on 16 vCPUs, summing to 61 s.", "r²SCAN+rVV10 relaxation, 2 runs (10 atoms, spin-polarised): 21 s (7×7×7 k-mesh, 2 steps) and 28 s (5×5×5 k-mesh, 6 steps) on 16 vCPUs (Intel Xeon).", "r²SCAN+rVV10 single point with band energies, 3 runs (20 atoms, spin-polarised): from 10 s (25 k-points, bands at 8 k-points) to 38 s (64 k-points, bands at 46 k-points) on 16 vCPUs, summing to 66 s.", "r²SCAN+rVV10+SOC single point with band energies, 2 runs (20 atoms, 25 k-points): 43 s (bands at 8 k-points) and 4.4 min (with a search for the band edges over many further k-points) on 16 vCPUs (Intel Xeon).", "Together these used 3.7 vCPU-hours."]}}